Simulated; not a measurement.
{"material": "amorphous Al₀.₅Y₀.₅O₁.₂₉N₀.₁₄ on GaN", "family": "amorphous insulators on GaN and silicon carbide", "design": {"channel": "GaN", "host": "Al", "guest": "Y", "share": 0.5, "nitrogen": 0.1}, "what": "one periodic stack of amorphous Al₀.₅Y₀.₅O₁.₂₉N₀.₁₄ and GaN(0001), with two interfaces", "formula": "Al24Ga120Y24H18N128O69", "method": "Quenched from the melt with the learned potential PET-MAD, and partly relaxed in r²SCAN with the channel's inner planes held. The barriers use this stack's line-up, HSE06 edges for the channel, and dielectric-dependent PBE0 edges for the vibrating glass. The channel is two mirrored halves, whose backs are capped with hydrogen and face each other across a gap.", "check_against_measurements": {"summary": "Barriers for holes were compared with 18 photoemission values from three groups, mostly of simple oxides on GaN. A change of insulator within one group's values was 0.63 eV off, against 1.03 eV for predicting no change, but among the metal oxides alone it was hardly better than predicting no change. Barriers for electrons failed the same check (1.6 eV off, no better than no change), and oxynitrides, the interface's own dipole and the other properties are unchecked.", "properties": {"barrier for holes": {"bar": "missed, with an error in a change of 0.63 eV, where 0.5 was allowed and predicting no change gives 1.03", "least_change_taken_as_resolved": "0.65 eV"}}, "failed": {"barrier for electrons": "an error in a change of 1.63 eV, against a bar of 0.50 and 1.60 for predicting no change"}}, "known_limit": "Against 12 measured cases on GaN and SiC, ten of this method's conduction edges were within about 0.8 eV, as often high as low. MgO's was about 3 eV too low, and that of an oxide of Al and Ti 1.5 eV too high. So a change in the barrier for electrons between insulators was no better than predicting none.", "caveats": ["By our own rule, a cell is partly crystallised if its cations' strongest Bragg peak is over half a perfect crystal's. Glassy ones have 0.15 to 0.4 of it, and some lie between.", "The hybrid's gaps of these glasses can miss those of real films by about 2 eV either way. Silica's is 9.9 eV against a measured 8.9 (Afanas'ev and Stesmans, 2000), and MgO's barriers on GaN are 2.3 eV for holes and 0.1 for electrons, against a measured 1.2 and 2.8 (Supardan and colleagues, 2019)."], "against_photoemission": "This very pair wasn't compared. In the check's Al₂O₃ on GaN, the insulator's conduction edge over the channel's valence edge is 0.13 eV above the median of 3 series of measurements (whose values span 0.8 eV), and the barrier for holes is within 0.1 eV of the median of 2 series of measurements (whose values span 0.8 eV). In the check's Al₀.₆₄Ti₀.₃₆O₁.₆₈ on GaN, the insulator's conduction edge over the channel's valence edge is 1.55 eV above one group's measured value, and the barrier for holes is 0.66 eV above one group's measured value. Nitrogen moves the valence edge, and this design may miss by another amount.", "quench_ps": 13.8, "partly_crystallised": false, "strongest_bragg_peak_of_the_cations": 0.224, "barriers_ev": {"electrons": 1.68, "holes": 0.651}, "r2scan_gap_at_one_k_point_ev": 1.33, "largest_force_left_ev_angstrom": 0.082, "structure_from_learned_potential": {"lattice_angstrom": [[9.567, 5.524, 0.0], [-9.567, 5.524, 0.0], [0.0, 0.0, 46.218]], "sites_fractional": [["Ga", 0.0046, 0.5085, 0.605], ["Ga", 0.1651, 0.8393, 0.6079], ["Ga", 0.9993, 0.0032, 0.6061], ["Ga", 0.1712, 0.3423, 0.6058], ["Ga", 0.3362, 0.6729, 0.6063], ["Ga", 0.3322, 0.168, 0.6032], ["Ga", 0.4983, 0.5019, 0.6061], ["Ga", 0.6672, 0.8391, 0.6079], ["Ga", 0.509, 0.0121, 0.6063], ["Ga", 0.6703, 0.3387, 0.6056], ["Ga", 0.8336, 0.6734, 0.6087], ["Ga", 0.8486, 0.1778, 0.6106], ["N", 0.172, 0.6768, 0.593], ["N", 0.3367, 0.0015, 0.593], ["N", 0.1665, 0.1724, 0.5922], ["N", 0.3376, 0.5079, 0.5919], ["N", 0.5029, 0.8416, 0.5933], ["N", 0.5025, 0.3372, 0.5924], ["N", 0.6662, 0.6707, 0.5943], ["N", 0.8331, 0.0059, 0.5942], ["N", 0.6783, 0.1752, 0.5937], ["N", 0.8344, 0.5074, 0.5935], ["N", 0.998, 0.8361, 0.5926], ["N", 0.0035, 0.3401, 0.5924], ["Ga", 0.1679, 0.6685, 0.5508], ["Ga", 0.3336, 0.9988, 0.5506], ["Ga", 0.1659, 0.1674, 0.5503], ["Ga", 0.3338, 0.5009, 0.5503], ["Ga", 0.5006, 0.8343, 0.551], ["Ga", 0.5008, 0.3342, 0.5502], ["Ga", 0.6672, 0.6676, 0.5514], ["Ga", 0.833, 0.0012, 0.5515], ["Ga", 0.6692, 0.1676, 0.5512], ["Ga", 0.8335, 0.5015, 0.5509], ["Ga", 0.9995, 0.8332, 0.5509], ["Ga", 0.9996, 0.3332, 0.5507], ["N", 0.0, 0.5, 0.537], ["N", 0.1667, 0.8333, 0.537], ["N", 0.0, 0.0, 0.537], ["N", 0.1667, 0.3333, 0.537], ["N", 0.3333, 0.6667, 0.537], ["N", 0.3333, 0.1667, 0.537], ["N", 0.5, 0.5, 0.537], ["N", 0.6667, 0.8333, 0.537], ["N", 0.5, 0.0, 0.537], ["N", 0.6667, 0.3333, 0.537], ["N", 0.8333, 0.6667, 0.537], ["N", 0.8333, 0.1667, 0.537], ["Ga", 0.0, 0.5, 0.4947], ["Ga", 0.1667, 0.8333, 0.4947], ["Ga", 0.0, 0.0, 0.4947], ["Ga", 0.1667, 0.3333, 0.4947], ["Ga", 0.3333, 0.6667, 0.4947], ["Ga", 0.3333, 0.1667, 0.4947], ["Ga", 0.5, 0.5, 0.4947], ["Ga", 0.6667, 0.8333, 0.4947], ["Ga", 0.5, 0.0, 0.4947], ["Ga", 0.6667, 0.3333, 0.4947], ["Ga", 0.8333, 0.6667, 0.4947], ["Ga", 0.8333, 0.1667, 0.4947], ["N", 0.1667, 0.6667, 0.4808], ["N", 0.3333, 1.0, 0.4808], ["N", 0.1667, 0.1667, 0.4808], ["N", 0.3333, 0.5, 0.4808], ["N", 0.5, 0.8333, 0.4808], ["N", 0.5, 0.3333, 0.4808], ["N", 0.6667, 0.6667, 0.4808], ["N", 0.8333, 1.0, 0.4808], ["N", 0.6667, 0.1667, 0.4808], ["N", 0.8333, 0.5, 0.4808], ["N", 0.0, 0.8333, 0.4808], ["N", 1.0, 0.3333, 0.4808], ["Ga", 0.1667, 0.6667, 0.4385], ["Ga", 0.3333, 1.0, 0.4385], ["Ga", 0.1667, 0.1667, 0.4385], ["Ga", 0.3333, 0.5, 0.4385], ["Ga", 0.5, 0.8333, 0.4385], ["Ga", 0.5, 0.3333, 0.4385], ["Ga", 0.6667, 0.6667, 0.4385], ["Ga", 0.8333, 1.0, 0.4385], ["Ga", 0.6667, 0.1667, 0.4385], ["Ga", 0.8333, 0.5, 0.4385], ["Ga", 0.0, 0.8333, 0.4385], ["Ga", 1.0, 0.3333, 0.4385], ["N", 0.0, 0.5, 0.4246], ["N", 0.1667, 0.8333, 0.4246], ["N", 0.0, 0.0, 0.4246], ["N", 0.1667, 0.3333, 0.4246], ["N", 0.3333, 0.6667, 0.4246], ["N", 0.3333, 0.1667, 0.4246], ["N", 0.5, 0.5, 0.4246], ["N", 0.6667, 0.8333, 0.4246], ["N", 0.5, 0.0, 0.4246], ["N", 0.6667, 0.3333, 0.4246], ["N", 0.8333, 0.6667, 0.4246], ["N", 0.8333, 0.1667, 0.4246], ["Ga", 0.0, 0.5, 0.3823], ["Ga", 0.1667, 0.8333, 0.3823], ["Ga", 0.0, 0.0, 0.3823], ["Ga", 0.1667, 0.3333, 0.3823], ["Ga", 0.3333, 0.6667, 0.3823], ["Ga", 0.3333, 0.1667, 0.3823], ["Ga", 0.5, 0.5, 0.3823], ["Ga", 0.6667, 0.8333, 0.3823], ["Ga", 0.5, 0.0, 0.3823], ["Ga", 0.6667, 0.3333, 0.3823], ["Ga", 0.8333, 0.6667, 0.3823], ["Ga", 0.8333, 0.1667, 0.3823], ["N", 0.1667, 0.6667, 0.3684], ["N", 0.3333, 1.0, 0.3684], ["N", 0.1667, 0.1667, 0.3684], ["N", 0.3333, 0.5, 0.3684], ["N", 0.5, 0.8333, 0.3684], ["N", 0.5, 0.3333, 0.3684], ["N", 0.6667, 0.6667, 0.3684], ["N", 0.8333, 1.0, 0.3684], ["N", 0.6667, 0.1667, 0.3684], ["N", 0.8333, 0.5, 0.3684], ["N", 0.0, 0.8333, 0.3684], ["N", 1.0, 0.3333, 0.3684], ["H", 0.3333, 1.0, 0.3464], ["H", 0.1667, 0.1667, 0.3464], ["H", 0.3333, 0.5, 0.3464], ["H", 0.5, 0.8333, 0.3464], ["H", 0.6667, 0.6667, 0.3464], ["H", 0.6667, 0.1667, 0.3464], ["H", 0.8333, 0.5, 0.3464], ["H", 0.0, 0.8333, 0.3464], ["H", 1.0, 0.3333, 0.3464], ["Ga", 0.0006, 0.4991, 0.0003], ["Ga", 0.173, 0.8329, 0.0008], ["Ga", 0.0039, 0.0013, 0.0044], ["Ga", 0.159, 0.3269, 0.9985], ["Ga", 0.3374, 0.6636, 0.9977], ["Ga", 0.3347, 0.1699, 0.9968], ["Ga", 0.5014, 0.496, 0.0016], ["Ga", 0.6693, 0.8341, 0.9998], ["Ga", 0.5025, 0.9983, 0.9991], ["Ga", 0.6643, 0.3317, 0.0025], ["Ga", 0.8365, 0.6666, 0.9999], ["Ga", 0.8338, 0.1693, 0.0019], ["N", 0.1721, 0.6653, 0.0125], ["N", 0.3361, 0.0026, 0.0129], ["N", 0.1698, 0.1683, 0.0143], ["N", 0.3312, 0.4972, 0.0129], ["N", 0.5003, 0.8287, 0.0131], ["N", 0.4943, 0.3296, 0.0159], ["N", 0.6695, 0.6673, 0.0129], ["N", 0.8339, 0.9999, 0.0147], ["N", 0.6656, 0.1625, 0.0147], ["N", 0.8385, 0.5036, 0.0148], ["N", 0.0045, 0.8324, 0.0144], ["N", 0.9997, 0.3346, 0.0149], ["Ga", 0.1678, 0.6662, 0.0557], ["Ga", 0.3343, 0.0018, 0.0555], ["Ga", 0.1691, 0.1685, 0.0562], ["Ga", 0.3326, 0.4997, 0.0555], ["Ga", 0.4995, 0.8324, 0.0557], ["Ga", 0.4984, 0.3322, 0.0568], ["Ga", 0.6672, 0.6668, 0.0559], ["Ga", 0.8327, 0.9999, 0.0568], ["Ga", 0.6661, 0.1657, 0.0565], ["Ga", 0.8343, 0.5006, 0.0565], ["Ga", 0.0005, 0.8324, 0.0567], ["Ga", 0.0006, 0.3337, 0.0566], ["N", 0.0, 0.5, 0.07], ["N", 0.1667, 0.8333, 0.07], ["N", 0.0, 0.0, 0.07], ["N", 0.1667, 0.3333, 0.07], ["N", 0.3333, 0.6667, 0.07], ["N", 0.3333, 0.1667, 0.07], ["N", 0.5, 0.5, 0.07], ["N", 0.6667, 0.8333, 0.07], ["N", 0.5, 0.0, 0.07], ["N", 0.6667, 0.3333, 0.07], ["N", 0.8333, 0.6667, 0.07], ["N", 0.8333, 0.1667, 0.07], ["Ga", 0.0, 0.5, 0.1124], ["Ga", 0.1667, 0.8333, 0.1124], ["Ga", 0.0, 0.0, 0.1124], ["Ga", 0.1667, 0.3333, 0.1124], ["Ga", 0.3333, 0.6667, 0.1124], ["Ga", 0.3333, 0.1667, 0.1124], ["Ga", 0.5, 0.5, 0.1124], ["Ga", 0.6667, 0.8333, 0.1124], ["Ga", 0.5, 0.0, 0.1124], ["Ga", 0.6667, 0.3333, 0.1124], ["Ga", 0.8333, 0.6667, 0.1124], ["Ga", 0.8333, 0.1667, 0.1124], ["N", 0.1667, 0.6667, 0.1262], ["N", 0.3333, 1.0, 0.1262], ["N", 0.1667, 0.1667, 0.1262], ["N", 0.3333, 0.5, 0.1262], ["N", 0.5, 0.8333, 0.1262], ["N", 0.5, 0.3333, 0.1262], ["N", 0.6667, 0.6667, 0.1262], ["N", 0.8333, 1.0, 0.1262], ["N", 0.6667, 0.1667, 0.1262], ["N", 0.8333, 0.5, 0.1262], ["N", 0.0, 0.8333, 0.1262], ["N", 1.0, 0.3333, 0.1262], ["Ga", 0.1667, 0.6667, 0.1686], ["Ga", 0.3333, 1.0, 0.1686], ["Ga", 0.1667, 0.1667, 0.1686], ["Ga", 0.3333, 0.5, 0.1686], ["Ga", 0.5, 0.8333, 0.1686], ["Ga", 0.5, 0.3333, 0.1686], ["Ga", 0.6667, 0.6667, 0.1686], ["Ga", 0.8333, 1.0, 0.1686], ["Ga", 0.6667, 0.1667, 0.1686], ["Ga", 0.8333, 0.5, 0.1686], ["Ga", 0.0, 0.8333, 0.1686], ["Ga", 1.0, 0.3333, 0.1686], ["N", 0.0, 0.5, 0.1824], ["N", 0.1667, 0.8333, 0.1824], ["N", 0.0, 0.0, 0.1824], ["N", 0.1667, 0.3333, 0.1824], ["N", 0.3333, 0.6667, 0.1824], ["N", 0.3333, 0.1667, 0.1824], ["N", 0.5, 0.5, 0.1824], ["N", 0.6667, 0.8333, 0.1824], ["N", 0.5, 0.0, 0.1824], ["N", 0.6667, 0.3333, 0.1824], ["N", 0.8333, 0.6667, 0.1824], ["N", 0.8333, 0.1667, 0.1824], ["Ga", 0.0, 0.5, 0.2248], ["Ga", 0.1667, 0.8333, 0.2248], ["Ga", 0.0, 0.0, 0.2248], ["Ga", 0.1667, 0.3333, 0.2248], ["Ga", 0.3333, 0.6667, 0.2248], ["Ga", 0.3333, 0.1667, 0.2248], ["Ga", 0.5, 0.5, 0.2248], ["Ga", 0.6667, 0.8333, 0.2248], ["Ga", 0.5, 0.0, 0.2248], ["Ga", 0.6667, 0.3333, 0.2248], ["Ga", 0.8333, 0.6667, 0.2248], ["Ga", 0.8333, 0.1667, 0.2248], ["N", 0.1667, 0.6667, 0.2386], ["N", 0.3333, 1.0, 0.2386], ["N", 0.1667, 0.1667, 0.2386], ["N", 0.3333, 0.5, 0.2386], ["N", 0.5, 0.8333, 0.2386], ["N", 0.5, 0.3333, 0.2386], ["N", 0.6667, 0.6667, 0.2386], ["N", 0.8333, 1.0, 0.2386], ["N", 0.6667, 0.1667, 0.2386], ["N", 0.8333, 0.5, 0.2386], ["N", 0.0, 0.8333, 0.2386], ["N", 1.0, 0.3333, 0.2386], ["H", 0.3333, 1.0, 0.2607], ["H", 0.1667, 0.1667, 0.2607], ["H", 0.3333, 0.5, 0.2607], ["H", 0.5, 0.8333, 0.2607], ["H", 0.6667, 0.6667, 0.2607], ["H", 0.6667, 0.1667, 0.2607], ["H", 0.8333, 0.5, 0.2607], ["H", 0.0, 0.8333, 0.2607], ["H", 1.0, 0.3333, 0.2607], ["O", 0.0185, 0.53, 0.6442], ["Y", 0.3426, 0.6726, 0.72], ["Y", 0.108, 0.8688, 0.8724], ["O", 0.7012, 0.9841, 0.7549], ["O", 0.8619, 0.1685, 0.962], ["Y", 0.1504, 0.6432, 0.9251], ["Al", 0.1571, 0.9301, 0.7262], ["O", 0.9948, 0.9901, 0.9632], ["O", 0.9117, 0.0494, 0.9142], ["N", 0.1458, 0.329, 0.9577], ["Al", 0.635, 0.8067, 0.7678], ["Al", 0.6688, 0.2368, 0.9026], ["Y", 0.9879, 0.6706, 0.6738], ["O", 0.1116, 0.4111, 0.8098], ["O", 0.9519, 0.4542, 0.6956], ["Al", 0.8462, 0.6792, 0.7414], ["Al", 0.7012, 0.1928, 0.6617], ["O", 0.648, 0.8349, 0.6482], ["Al", 0.9794, 0.332, 0.9407], ["O", 0.2871, 0.9064, 0.7428], ["Y", 0.1963, 0.6167, 0.8371], ["N", 0.7496, 0.5438, 0.7132], ["O", 0.339, 0.3972, 0.9136], ["O", 0.3712, 0.6851, 0.6464], ["O", 0.7635, 0.7789, 0.7495], ["O", 0.6389, 0.3088, 0.6461], ["O", 0.3327, 0.1606, 0.643], ["O", 0.1476, 0.524, 0.749], ["O", 0.1477, 0.0789, 0.7407], ["O", 0.8986, 0.6659, 0.7765], ["Al", 0.0208, 0.8511, 0.9486], ["Y", 0.5146, 0.4323, 0.7292], ["O", 0.5529, 0.0259, 0.6474], ["O", 0.5607, 0.0503, 0.9026], ["O", 0.3956, 0.6646, 0.816], ["O", 0.1058, 0.9417, 0.9167], ["O", 0.8713, 0.6973, 0.9594], ["Y", 0.3084, 0.4833, 0.7798], ["O", 0.0103, 0.9604, 0.8462], ["Al", 0.5071, 0.3412, 0.9462], ["Al", 0.4104, 0.9382, 0.8745], ["O", 0.5173, 0.4714, 0.7757], ["N", 0.6681, 0.8248, 0.8082], ["O", 0.9632, 0.5542, 0.8321], ["Al", 0.0442, 0.4075, 0.6648], ["O", 0.9774, 0.6449, 0.8976], ["Y", 0.8054, 0.5208, 0.8615], ["O", 0.4786, 0.603, 0.6935], ["O", 0.1466, 0.1653, 0.683], ["O", 0.5264, 0.4209, 0.8415], ["Al", 0.305, 0.8982, 0.7816], ["Al", 0.5118, 0.8479, 0.8137], ["O", 0.849, 0.9462, 0.6942], ["Al", 0.3239, 0.4692, 0.9477], ["Y", 0.4476, 0.0772, 0.7088], ["Y", 0.6683, 0.1616, 0.762], ["O", 0.1856, 0.2526, 0.8724], ["O", 0.9986, 0.491, 0.9592], ["Al", 0.1694, 0.2357, 0.7177], ["O", 0.2544, 0.8208, 0.8543], ["Al", 0.0211, 0.3952, 0.7259], ["O", 0.6816, 0.2195, 0.6991], ["N", 0.3343, 0.18, 0.9549], ["Al", 0.9586, 0.1045, 0.6744], ["Y", 0.7087, 0.7298, 0.681], ["O", 0.1932, 0.7273, 0.7938], ["Al", 0.3414, 0.5198, 0.6646], ["Y", 0.869, 0.8152, 0.8083], ["Y", 0.5298, 0.8377, 0.9269], ["Y", 0.7036, 0.1504, 0.8362], ["Al", 0.7851, 0.397, 0.7131], ["N", 0.6543, 0.3487, 0.9644], ["O", 0.5188, 0.2232, 0.7488], ["O", 0.8712, 0.122, 0.8481], ["Y", 0.3567, 0.0105, 0.9332], ["O", 0.4807, 0.4818, 0.9613], ["O", 0.4649, 0.4612, 0.6462], ["O", 0.8592, 0.3686, 0.7463], ["O", 0.8235, 0.6732, 0.6491], ["Y", 0.5441, 0.6401, 0.8483], ["O", 0.1819, 0.3911, 0.644], ["Al", 0.2274, 0.4155, 0.8882], ["O", 0.4848, 0.9553, 0.789], ["O", 0.7789, 0.7018, 0.8509], ["Y", 0.1508, 0.1651, 0.9276], ["O", 0.9968, 0.7848, 0.7192], ["O", 0.9976, 0.0331, 0.7882], ["O", 0.4588, 0.2785, 0.6942], ["O", 0.1076, 0.4361, 0.9096], ["O", 0.297, 0.377, 0.7362], ["O", 0.2603, 0.2641, 0.7975], ["O", 0.3337, 0.8195, 0.907], ["O", 0.3211, 0.5576, 0.8669], ["Y", 0.8276, 0.9389, 0.8733], ["Y", 0.8958, 0.0154, 0.7395], ["Al", 0.1736, 0.0371, 0.6619], ["O", 0.199, 0.5012, 0.6894], ["Y", 0.9958, 0.5365, 0.7844], ["N", 0.8783, 0.2116, 0.6533], ["O", 0.2791, 0.0367, 0.7928], ["O", 0.485, 0.9629, 0.9603], ["O", 0.694, 0.8674, 0.9594], ["O", 0.1629, 0.8263, 0.9595], ["Al", 0.8523, 0.0135, 0.9497], ["Al", 0.4794, 0.312, 0.6579], ["Al", 0.1755, 0.101, 0.7797], ["O", 0.2363, 0.9893, 0.693], ["O", 0.6847, 0.2681, 0.8011], ["O", 0.5286, 0.9432, 0.8468], ["O", 0.6151, 0.7881, 0.8877], ["O", 0.3416, 0.0595, 0.8816], ["N", 0.5932, 0.3596, 0.9093], ["N", 0.9978, 0.2246, 0.7174], ["Al", 0.5045, 0.8527, 0.6612], ["O", 0.1389, 0.8578, 0.6467], ["O", 0.6952, 0.2867, 0.8654], ["Y", 0.489, 0.2971, 0.7977], ["O", 0.459, 0.8736, 0.6962], ["Y", 0.4217, 0.2883, 0.8775], ["Y", 0.0752, 0.2032, 0.8289], ["Y", 0.8073, 0.4926, 0.9365], ["O", 0.0096, 0.0163, 0.6454], ["O", 0.3442, 0.6411, 0.9541], ["O", 0.4663, 0.6875, 0.756], ["O", 0.835, 0.3162, 0.9185]]}, "structure_after_r2scan": {"lattice_angstrom": [[9.567, 5.524, 0.0], [-9.567, 5.524, 0.0], [0.0, 0.0, 46.218]], "sites_fractional": [["Ga", 0.0034, 0.5062, 0.6052], ["Ga", 0.1641, 0.8373, 0.6076], ["Ga", 0.9979, 0.001, 0.606], ["Ga", 0.1702, 0.3405, 0.6062], ["Ga", 0.3352, 0.6712, 0.6062], ["Ga", 0.331, 0.1656, 0.6035], ["Ga", 0.4973, 0.4998, 0.6066], ["Ga", 0.6661, 0.8365, 0.6082], ["Ga", 0.5081, 0.0091, 0.6063], ["Ga", 0.6687, 0.3363, 0.606], ["Ga", 0.8329, 0.6713, 0.6089], ["Ga", 0.8474, 0.1755, 0.6107], ["N", 0.1706, 0.6743, 0.593], ["N", 0.3365, 1.0, 0.5929], ["N", 0.1659, 0.1709, 0.5924], ["N", 0.3369, 0.506, 0.5922], ["N", 0.5024, 0.8394, 0.5932], ["N", 0.5013, 0.3352, 0.5926], ["N", 0.6653, 0.6685, 0.5944], ["N", 0.8317, 0.0037, 0.5941], ["N", 0.6769, 0.1733, 0.5937], ["N", 0.8333, 0.505, 0.5936], ["N", 0.9968, 0.8342, 0.5925], ["N", 0.003, 0.3385, 0.5925], ["Ga", 0.1677, 0.6682, 0.5509], ["Ga", 0.3336, 0.9987, 0.5507], ["Ga", 0.1658, 0.1674, 0.5505], ["Ga", 0.3337, 0.5007, 0.5505], ["Ga", 0.5006, 0.8341, 0.551], ["Ga", 0.5007, 0.3342, 0.5504], ["Ga", 0.667, 0.6673, 0.5516], ["Ga", 0.8327, 0.001, 0.5516], ["Ga", 0.6691, 0.1676, 0.5513], ["Ga", 0.8333, 0.5013, 0.5512], ["Ga", 0.9992, 0.833, 0.5509], ["Ga", 0.9996, 0.333, 0.5509], ["N", 0.0, 0.5, 0.537], ["N", 0.1667, 0.8333, 0.537], ["N", 0.0, 0.0, 0.537], ["N", 0.1667, 0.3333, 0.537], ["N", 0.3333, 0.6667, 0.537], ["N", 0.3333, 0.1667, 0.537], ["N", 0.5, 0.5, 0.537], ["N", 0.6667, 0.8333, 0.537], ["N", 0.5, 0.0, 0.537], ["N", 0.6667, 0.3333, 0.537], ["N", 0.8333, 0.6667, 0.537], ["N", 0.8333, 0.1667, 0.537], ["Ga", 0.0, 0.5, 0.4947], ["Ga", 0.1667, 0.8333, 0.4947], ["Ga", 0.0, 0.0, 0.4947], ["Ga", 0.1667, 0.3333, 0.4947], ["Ga", 0.3333, 0.6667, 0.4947], ["Ga", 0.3333, 0.1667, 0.4947], ["Ga", 0.5, 0.5, 0.4947], ["Ga", 0.6667, 0.8333, 0.4947], ["Ga", 0.5, 0.0, 0.4947], ["Ga", 0.6667, 0.3333, 0.4947], ["Ga", 0.8333, 0.6667, 0.4947], ["Ga", 0.8333, 0.1667, 0.4947], ["N", 0.1667, 0.6667, 0.4808], ["N", 0.3333, 1.0, 0.4808], ["N", 0.1667, 0.1667, 0.4808], ["N", 0.3333, 0.5, 0.4808], ["N", 0.5, 0.8333, 0.4808], ["N", 0.5, 0.3333, 0.4808], ["N", 0.6667, 0.6667, 0.4808], ["N", 0.8333, 1.0, 0.4808], ["N", 0.6667, 0.1667, 0.4808], ["N", 0.8333, 0.5, 0.4808], ["N", 0.0, 0.8333, 0.4808], ["N", 1.0, 0.3333, 0.4808], ["Ga", 0.1667, 0.6667, 0.4385], ["Ga", 0.3333, 1.0, 0.4385], ["Ga", 0.1667, 0.1667, 0.4385], ["Ga", 0.3333, 0.5, 0.4385], ["Ga", 0.5, 0.8333, 0.4385], ["Ga", 0.5, 0.3333, 0.4385], ["Ga", 0.6667, 0.6667, 0.4385], ["Ga", 0.8333, 1.0, 0.4385], ["Ga", 0.6667, 0.1667, 0.4385], ["Ga", 0.8333, 0.5, 0.4385], ["Ga", 0.0, 0.8333, 0.4385], ["Ga", 1.0, 0.3333, 0.4385], ["N", 0.0, 0.5, 0.4246], ["N", 0.1667, 0.8333, 0.4246], ["N", 0.0, 0.0, 0.4246], ["N", 0.1667, 0.3333, 0.4246], ["N", 0.3333, 0.6667, 0.4246], ["N", 0.3333, 0.1667, 0.4246], ["N", 0.5, 0.5, 0.4246], ["N", 0.6667, 0.8333, 0.4246], ["N", 0.5, 0.0, 0.4246], ["N", 0.6667, 0.3333, 0.4246], ["N", 0.8333, 0.6667, 0.4246], ["N", 0.8333, 0.1667, 0.4246], ["Ga", 0.0, 0.5, 0.3823], ["Ga", 0.1667, 0.8333, 0.3823], ["Ga", 0.0, 0.0, 0.3823], ["Ga", 0.1667, 0.3333, 0.3823], ["Ga", 0.3333, 0.6667, 0.3823], ["Ga", 0.3333, 0.1667, 0.3823], ["Ga", 0.5, 0.5, 0.3823], ["Ga", 0.6667, 0.8333, 0.3823], ["Ga", 0.5, 0.0, 0.3823], ["Ga", 0.6667, 0.3333, 0.3823], ["Ga", 0.8333, 0.6667, 0.3823], ["Ga", 0.8333, 0.1667, 0.3823], ["N", 0.1667, 0.6667, 0.3684], ["N", 0.3333, 1.0, 0.3684], ["N", 0.1667, 0.1667, 0.3684], ["N", 0.3333, 0.5, 0.3684], ["N", 0.5, 0.8333, 0.3684], ["N", 0.5, 0.3333, 0.3684], ["N", 0.6667, 0.6667, 0.3684], ["N", 0.8333, 1.0, 0.3684], ["N", 0.6667, 0.1667, 0.3684], ["N", 0.8333, 0.5, 0.3684], ["N", 0.0, 0.8333, 0.3684], ["N", 1.0, 0.3333, 0.3684], ["H", 0.3333, 1.0, 0.3464], ["H", 0.1667, 0.1667, 0.3464], ["H", 0.3333, 0.5, 0.3464], ["H", 0.5, 0.8333, 0.3464], ["H", 0.6667, 0.6667, 0.3464], ["H", 0.6667, 0.1667, 0.3464], ["H", 0.8333, 0.5, 0.3464], ["H", 0.0, 0.8333, 0.3464], ["H", 1.0, 0.3333, 0.3464], ["Ga", 0.9974, 0.4955, 0.0001], ["Ga", 0.1703, 0.8296, 0.0006], ["Ga", 0.0011, 0.9977, 0.0042], ["Ga", 0.1557, 0.3236, 0.9985], ["Ga", 0.3344, 0.6602, 0.9975], ["Ga", 0.3309, 0.1655, 0.997], ["Ga", 0.4979, 0.4922, 0.0014], ["Ga", 0.6658, 0.8304, 0.9998], ["Ga", 0.4994, 0.995, 0.9988], ["Ga", 0.6615, 0.329, 0.0027], ["Ga", 0.8338, 0.6633, 0.9998], ["Ga", 0.8314, 0.1654, 0.0018], ["N", 0.1693, 0.6619, 0.0123], ["N", 0.3336, 0.9989, 0.0129], ["N", 0.1663, 0.1648, 0.0142], ["N", 0.3286, 0.4944, 0.013], ["N", 0.4975, 0.8257, 0.013], ["N", 0.491, 0.3264, 0.016], ["N", 0.6667, 0.6638, 0.0128], ["N", 0.8315, 0.9963, 0.0146], ["N", 0.6634, 0.1593, 0.0144], ["N", 0.8364, 0.501, 0.0148], ["N", 0.002, 0.8294, 0.0143], ["N", 0.9966, 0.3314, 0.0148], ["Ga", 0.1675, 0.6658, 0.0556], ["Ga", 0.3341, 0.0014, 0.0554], ["Ga", 0.1687, 0.1681, 0.0561], ["Ga", 0.3322, 0.4994, 0.0554], ["Ga", 0.4991, 0.8321, 0.0556], ["Ga", 0.4978, 0.3319, 0.0568], ["Ga", 0.6668, 0.6662, 0.0558], ["Ga", 0.8326, 0.9996, 0.0567], ["Ga", 0.6658, 0.1652, 0.0563], ["Ga", 0.8342, 0.5006, 0.0564], ["Ga", 0.0004, 0.8321, 0.0565], ["Ga", 0.0002, 0.3335, 0.0565], ["N", 0.0, 0.5, 0.07], ["N", 0.1667, 0.8333, 0.07], ["N", 0.0, 0.0, 0.07], ["N", 0.1667, 0.3333, 0.07], ["N", 0.3333, 0.6667, 0.07], ["N", 0.3333, 0.1667, 0.07], ["N", 0.5, 0.5, 0.07], ["N", 0.6667, 0.8333, 0.07], ["N", 0.5, 0.0, 0.07], ["N", 0.6667, 0.3333, 0.07], ["N", 0.8333, 0.6667, 0.07], ["N", 0.8333, 0.1667, 0.07], ["Ga", 0.0, 0.5, 0.1124], ["Ga", 0.1667, 0.8333, 0.1124], ["Ga", 0.0, 0.0, 0.1124], ["Ga", 0.1667, 0.3333, 0.1124], ["Ga", 0.3333, 0.6667, 0.1124], ["Ga", 0.3333, 0.1667, 0.1124], ["Ga", 0.5, 0.5, 0.1124], ["Ga", 0.6667, 0.8333, 0.1124], ["Ga", 0.5, 0.0, 0.1124], ["Ga", 0.6667, 0.3333, 0.1124], ["Ga", 0.8333, 0.6667, 0.1124], ["Ga", 0.8333, 0.1667, 0.1124], ["N", 0.1667, 0.6667, 0.1262], ["N", 0.3333, 1.0, 0.1262], ["N", 0.1667, 0.1667, 0.1262], ["N", 0.3333, 0.5, 0.1262], ["N", 0.5, 0.8333, 0.1262], ["N", 0.5, 0.3333, 0.1262], ["N", 0.6667, 0.6667, 0.1262], ["N", 0.8333, 1.0, 0.1262], ["N", 0.6667, 0.1667, 0.1262], ["N", 0.8333, 0.5, 0.1262], ["N", 0.0, 0.8333, 0.1262], ["N", 1.0, 0.3333, 0.1262], ["Ga", 0.1667, 0.6667, 0.1686], ["Ga", 0.3333, 1.0, 0.1686], ["Ga", 0.1667, 0.1667, 0.1686], ["Ga", 0.3333, 0.5, 0.1686], ["Ga", 0.5, 0.8333, 0.1686], ["Ga", 0.5, 0.3333, 0.1686], ["Ga", 0.6667, 0.6667, 0.1686], ["Ga", 0.8333, 1.0, 0.1686], ["Ga", 0.6667, 0.1667, 0.1686], ["Ga", 0.8333, 0.5, 0.1686], ["Ga", 0.0, 0.8333, 0.1686], ["Ga", 1.0, 0.3333, 0.1686], ["N", 0.0, 0.5, 0.1824], ["N", 0.1667, 0.8333, 0.1824], ["N", 0.0, 0.0, 0.1824], ["N", 0.1667, 0.3333, 0.1824], ["N", 0.3333, 0.6667, 0.1824], ["N", 0.3333, 0.1667, 0.1824], ["N", 0.5, 0.5, 0.1824], ["N", 0.6667, 0.8333, 0.1824], ["N", 0.5, 0.0, 0.1824], ["N", 0.6667, 0.3333, 0.1824], ["N", 0.8333, 0.6667, 0.1824], ["N", 0.8333, 0.1667, 0.1824], ["Ga", 0.0, 0.5, 0.2248], ["Ga", 0.1667, 0.8333, 0.2248], ["Ga", 0.0, 0.0, 0.2248], ["Ga", 0.1667, 0.3333, 0.2248], ["Ga", 0.3333, 0.6667, 0.2248], ["Ga", 0.3333, 0.1667, 0.2248], ["Ga", 0.5, 0.5, 0.2248], ["Ga", 0.6667, 0.8333, 0.2248], ["Ga", 0.5, 0.0, 0.2248], ["Ga", 0.6667, 0.3333, 0.2248], ["Ga", 0.8333, 0.6667, 0.2248], ["Ga", 0.8333, 0.1667, 0.2248], ["N", 0.1667, 0.6667, 0.2386], ["N", 0.3333, 1.0, 0.2386], ["N", 0.1667, 0.1667, 0.2386], ["N", 0.3333, 0.5, 0.2386], ["N", 0.5, 0.8333, 0.2386], ["N", 0.5, 0.3333, 0.2386], ["N", 0.6667, 0.6667, 0.2386], ["N", 0.8333, 1.0, 0.2386], ["N", 0.6667, 0.1667, 0.2386], ["N", 0.8333, 0.5, 0.2386], ["N", 0.0, 0.8333, 0.2386], ["N", 1.0, 0.3333, 0.2386], ["H", 0.3333, 1.0, 0.2607], ["H", 0.1667, 0.1667, 0.2607], ["H", 0.3333, 0.5, 0.2607], ["H", 0.5, 0.8333, 0.2607], ["H", 0.6667, 0.6667, 0.2607], ["H", 0.6667, 0.1667, 0.2607], ["H", 0.8333, 0.5, 0.2607], ["H", 0.0, 0.8333, 0.2607], ["H", 1.0, 0.3333, 0.2607], ["O", 0.014, 0.5249, 0.6444], ["Y", 0.3325, 0.6701, 0.7207], ["Y", 0.0971, 0.858, 0.8721], ["O", 0.6946, 0.9734, 0.7549], ["O", 0.8571, 0.1607, 0.9619], ["Y", 0.1419, 0.6349, 0.9246], ["Al", 0.1483, 0.9176, 0.7262], ["O", 0.9891, 0.9826, 0.9629], ["O", 0.9008, 0.0357, 0.9139], ["N", 0.1389, 0.3222, 0.9579], ["Al", 0.625, 0.7943, 0.7672], ["Al", 0.6604, 0.2257, 0.9023], ["Y", 0.9879, 0.6678, 0.6737], ["O", 0.0995, 0.3974, 0.8096], ["O", 0.944, 0.4442, 0.6958], ["Al", 0.8351, 0.6665, 0.741], ["Al", 0.6969, 0.1863, 0.662], ["O", 0.6435, 0.8271, 0.6484], ["Al", 0.9721, 0.3245, 0.9406], ["O", 0.2765, 0.8889, 0.7424], ["Y", 0.1844, 0.6018, 0.8367], ["N", 0.7383, 0.5306, 0.7134], ["O", 0.3307, 0.3892, 0.9134], ["O", 0.3665, 0.683, 0.6462], ["O", 0.7493, 0.7645, 0.7476], ["O", 0.634, 0.3027, 0.6464], ["O", 0.329, 0.1559, 0.6433], ["O", 0.1371, 0.5127, 0.7492], ["O", 0.1413, 0.0672, 0.7407], ["O", 0.8866, 0.6547, 0.7762], ["Al", 0.0158, 0.8439, 0.9482], ["Y", 0.506, 0.4194, 0.73], ["O", 0.5513, 0.0201, 0.6472], ["O", 0.5545, 0.039, 0.9016], ["O", 0.3834, 0.6504, 0.8156], ["O", 0.1, 0.9338, 0.9164], ["O", 0.8671, 0.69, 0.9593], ["Y", 0.2968, 0.4713, 0.7795], ["O", 0.999, 0.949, 0.8459], ["Al", 0.4978, 0.3314, 0.9465], ["Al", 0.3994, 0.9227, 0.8743], ["O", 0.5053, 0.458, 0.7765], ["N", 0.6562, 0.8095, 0.8076], ["O", 0.9527, 0.5441, 0.8319], ["Al", 0.0393, 0.4024, 0.6652], ["O", 0.9671, 0.6361, 0.8978], ["Y", 0.7941, 0.51, 0.8608], ["O", 0.4719, 0.6036, 0.6933], ["O", 0.1414, 0.1558, 0.6834], ["O", 0.5206, 0.4101, 0.842], ["Al", 0.295, 0.8845, 0.7812], ["Al", 0.5002, 0.8326, 0.8129], ["O", 0.8432, 0.9377, 0.6936], ["Al", 0.3163, 0.4617, 0.9474], ["Y", 0.4393, 0.0687, 0.7086], ["Y", 0.6585, 0.149, 0.7622], ["O", 0.1722, 0.2376, 0.8731], ["O", 0.9907, 0.4835, 0.9591], ["Al", 0.1621, 0.2247, 0.7178], ["O", 0.2399, 0.8021, 0.8557], ["Al", 0.011, 0.3835, 0.7262], ["O", 0.6735, 0.2101, 0.6991], ["N", 0.3256, 0.1704, 0.9552], ["Al", 0.9543, 0.0983, 0.6746], ["Y", 0.7016, 0.7193, 0.6816], ["O", 0.183, 0.7153, 0.794], ["Al", 0.3361, 0.5193, 0.6651], ["Y", 0.8569, 0.8015, 0.8082], ["Y", 0.5237, 0.8301, 0.9266], ["Y", 0.6888, 0.1355, 0.8365], ["Al", 0.7773, 0.3875, 0.713], ["N", 0.6474, 0.3462, 0.9648], ["O", 0.5082, 0.2107, 0.749], ["O", 0.8577, 0.1075, 0.8473], ["Y", 0.3512, 0.004, 0.9325], ["O", 0.4713, 0.4725, 0.9614], ["O", 0.4631, 0.4581, 0.6467], ["O", 0.8486, 0.3573, 0.7465], ["O", 0.8219, 0.6682, 0.6493], ["Y", 0.5328, 0.6276, 0.8478], ["O", 0.1788, 0.3878, 0.6445], ["Al", 0.2167, 0.4028, 0.8881], ["O", 0.4742, 0.9412, 0.7885], ["O", 0.7692, 0.693, 0.8514], ["Y", 0.1424, 0.1564, 0.9273], ["O", 0.9874, 0.773, 0.7193], ["O", 0.9864, 0.0179, 0.7878], ["O", 0.4502, 0.2689, 0.6943], ["O", 0.0992, 0.4271, 0.9095], ["O", 0.289, 0.3664, 0.736], ["O", 0.2481, 0.2495, 0.7976], ["O", 0.3277, 0.8103, 0.9075], ["O", 0.3098, 0.5416, 0.8661], ["Y", 0.8155, 0.9256, 0.8728], ["Y", 0.8872, 0.0028, 0.7391], ["Al", 0.169, 0.0308, 0.6619], ["O", 0.1934, 0.5013, 0.6894], ["Y", 0.9848, 0.5257, 0.7843], ["N", 0.8748, 0.2068, 0.6534], ["O", 0.269, 0.0226, 0.7925], ["O", 0.4794, 0.9582, 0.96], ["O", 0.6874, 0.8599, 0.9595], ["O", 0.1583, 0.8208, 0.9595], ["Al", 0.8456, 0.0048, 0.9495], ["Al", 0.4751, 0.3072, 0.6583], ["Al", 0.1647, 0.0867, 0.7797], ["O", 0.226, 0.9753, 0.6929], ["O", 0.6709, 0.2528, 0.8014], ["O", 0.5142, 0.9262, 0.8462], ["O", 0.6042, 0.776, 0.8875], ["O", 0.3333, 0.0466, 0.8808], ["N", 0.5792, 0.3419, 0.9098], ["N", 0.9903, 0.214, 0.7173], ["Al", 0.502, 0.8471, 0.6615], ["O", 0.1356, 0.8533, 0.6461], ["O", 0.688, 0.2776, 0.8654], ["Y", 0.4771, 0.2834, 0.7981], ["O", 0.4545, 0.87, 0.6962], ["Y", 0.4117, 0.2763, 0.8775], ["Y", 0.0637, 0.1894, 0.8289], ["Y", 0.7985, 0.4842, 0.9361], ["O", 0.0068, 0.0124, 0.6452], ["O", 0.3373, 0.6338, 0.9541], ["O", 0.4548, 0.6762, 0.7561], ["O", 0.8254, 0.3057, 0.9188]]}, "definitions": "The barrier for holes is the channel's valence edge less the insulator's, and that for electrons is the insulator's conduction edge less the channel's. By our own rule, the glass's valence edge passes over one filled level for every 20 anions, which in oxides usually puts it 0.2 to 0.7 eV under the highest, and with nitrogen can put it further. Its conduction edge passes over up to as many empty levels that are spread over fewer than ten atoms.", "run_times": ["r²SCAN and HSE06 on the channel's crystal (4 atoms): 11 s on 16 vCPUs (Intel Xeon).", "melt, quench and vibrations of the glass with PET-MAD, 6 runs (112 atoms): 2,210 to 2,856 s each on 4 vCPUs (AMD EPYC).", "r²SCAN relaxation of the glass in the DFT code, 6 runs (112 atoms): 178 to 834 s each on 16 vCPUs (AMD EPYC, Intel Xeon).", "levels of the glass in the DFT code, once with HSE06 and twice with dielectric-dependent PBE0, 6 runs (112 atoms): 197 to 397 s each on 16 vCPUs (AMD EPYC, Intel Xeon).", "melt and quench of the insulator on the channel with PET-MAD, 10 runs (293 atoms): 1,160 to 1,787 s each on 16 vCPUs (AMD EPYC, Intel Xeon).", "r²SCAN relaxation of the stack in the DFT code, 10 runs (383 atoms): 338 to 972 s each on 16 vCPUs (AMD EPYC, Intel Xeon)."]}